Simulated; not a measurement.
{"formula": "MgAlCrO4", "space_group": "Imma", "property": "surface energy and band edges", "of": {"face": "(1 1 0)", "termination": "half a plane of Mg, with AlCrO4 at 1.02 Å beneath it as cut"}, "method": {"name": "r²SCAN+U (U = 1 eV on Cr) on a slab, with HSE06 for the band edges that are marked so", "program": "dft", "known_error": "Magnets with a gap are untested, and on ten faces of other crystals ionisation energies were on average 0.8 eV too low in r²SCAN and 0.4 eV off in HSE06, and up to 1.7 and 1.1 too low. No slab in those tests had a U."}, "notes": ["The slab was started in the crystal's magnetic order, and no other was tried at the face.", "The band edges are the crystal's own, and leave out the face's states in the gap.", "The moments are sizes, for each element's outermost atoms, however deep those lie. Each is within a sphere whose radius is about 0.4 of its atom's shortest bond, so a change in that bond at the face changes the value by that alone.", "The cut leaves half of one plane on each side, and a face that ends in a whole plane can have very different values.", "With a U, the d or f electrons at a face may have several states, and no other was sought.", "The slab is bare and stoichiometric. A learned potential (PET-OMat) chose its cut and starting positions, from which r²SCAN+U relaxed it, with its middle held. A reconstruction may have been missed.", "The remaining notes are on the crystal's structure and ground state.", "In our tests on oxides, the gap in r²SCAN with a U missed measured ones by 0.5 eV on average, and was about as often too wide as too narrow.", "r²SCAN+U can choose the wrong magnetic order, or give one to a crystal that really has none."], "caution": "Some of these results are doubtful; see the notes after them.", "structure": {"cell": {"a": 5.765, "b": 5.825, "c": 8.265}, "sites": [["Mg", "4e", 0, 0.25, 0.6254], ["Al", "4c", 0.25, 0.25, 0.25], ["Cr", "4a", 0, 0, 0], ["O", "8h", 0, 0.0296, 0.2412], ["O", "8i", 0.2331, 0.25, 0.0198]], "relaxed_in": "r²SCAN+U (U = 1 eV on Cr)", "starting_structure": "a calculated one, made by putting other elements into a structure from the Materials Project or the Crystallography Open Database and relaxing it with the learned potential PET-OMat", "slab": {"atoms": 140, "thickness_A": 20.5, "surface_cell": {"a": 8.2, "b": 8.27, "gamma": 90.0}}}, "values": {"surface_energy_J_per_m2": 1.65, "ionisation_energy_eV": 5.4, "electron_affinity_eV": 1.74, "ionisation_energy_hse06_eV": 6.31, "electron_affinity_hse06_eV": 1.12, "gap_at_face_eV": 2.51, "filled_surface_states_above_valence_top_eV": 0.22, "empty_surface_states_below_conduction_bottom_eV": 0.93, "tensile_surface_stress_averaged_over_directions_N_per_m": 1.4, "outer_atoms_move_out_from_slab_middle_A": {"Mg": -0.76}, "moment_within_spheres_of_topmost_atoms_μB": {"Cr": 2.38}, "their_moment_within_spheres_in_the_crystal_μB": {"Cr": 2.44}}, "ground_state": {"method": "r²SCAN+U", "program": "dft", "energy_above_hull_meV_per_atom": 2, "magnetic_order": "antiferromagnetic"}, "notes_on_the_results": {"notes": ["Relaxing moves Mg atoms by up to 1.3 Å, so the values are of a face that has rearranged, and may no longer end as it was cut.", "The cut breaks 5.9 Al–O (1.93 Å), 5.9 Cr–O (1.99 Å) and 5.9 Mg–O (1.95 to 1.97 Å) bonds per nm², for the two new faces together."]}, "run_times": {"this_property": ["The learned potential PET-OMat, first guess at the structure, which DFT may not use (28 atoms): 7 s on 4 vCPUs (Intel Xeon).", "The learned potential PET-OMat, screening and relaxations of candidate slabs, 6 runs: from 13 s (at most 96 atoms) to 5.8 min (at most 200 atoms, 6 faces) on 16 vCPUs, summing to 17 min.", "r²SCAN+U relaxation in a fixed cell, 6 runs (spin-polarised, cell with vacuum): from 56 s (84 atoms, 4 k-points, 5 steps) to 34 min (224 atoms, 8 k-points, 8 steps) on 16 vCPUs, summing to 44 min.", "r²SCAN+U single point, 3 runs (spin-polarised): from 25 s (28 atoms, 54 k-points) to 2.6 min (84 atoms, 9 k-points, cell with vacuum) on 4 vCPUs (Intel Xeon), summing to 3.5 min.", "r²SCAN+U single point, 21 runs (spin-polarised): from 9 s (28 atoms, 60 k-points) to 21 min (84 atoms, 100 k-points, cell with vacuum) on 16 vCPUs, summing to 90 min.", "r²SCAN+U single point (224 atoms, 30 k-points, spin-polarised, cell with vacuum): 19 min on 32 vCPUs (Intel Xeon).", "r²SCAN+U single point with band energies, 3 runs (spin-polarised, cell with vacuum): from 3.2 min (140 atoms, 9 k-points, bands at 16 k-points) to 64 min (224 atoms, 10 k-points, bands at 13 k-points) on 16 vCPUs, summing to 73 min.", "r²SCAN+U single point with band energies (28 atoms, 24 k-points, bands at 1 k-point, spin-polarised): 20 s on 4 vCPUs (Intel Xeon).", "HSE06 single point with band energies (28 atoms, 24 k-points, bands at 2 k-points, spin-polarised): 82 s on 16 vCPUs (Intel Xeon).", "HSE06 single point, 3 runs (spin-polarised, cell with vacuum): from 2.8 min (56 atoms, 9 k-points) to 11 min (140 atoms, 3 k-points) on 16 vCPUs, summing to 21 min.", "Together these used 76 vCPU-hours.", "These runs were for 7 cuts of its faces together."]}}